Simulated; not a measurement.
{"formula": "TaCl4", "space_group": "C2/m", "property": "relaxed structure and ground state", "method": {"name": "r²SCAN+D4", "program": "dft", "in_general": "The crystal is relaxed with density functional theory in a plane-wave PAW code, using r²SCAN+D4, with spin. That is r²SCAN, a meta-GGA functional, with the D4 correction for dispersion forces. DFT starts from a learned potential's guess (PET-MAD or PET-OMat) where that lies near the starting structure, and from the starting structure too where the guess goes far. A few collinear magnetic orders are tried wherever a moment survives, and the relaxation keeps the starting symmetry unless such an order lowers it. All this is at 0 K, for perfectly ordered crystals, without zero-point energy, spin–orbit coupling or a Hubbard U. D4 adds an attraction between pairs of atoms, whose strength goes by their elements, their numbers of neighbours and their estimated charges, and a term for triples. For many elements the pairs' strength can change abruptly with the number of neighbours, which put steps of up to 40 meV per atom in the energies of their measured crystals as we scaled the cells. Such steps turned up with Be, Na, Mg, K, Ca, Cr, Mn, Fe, Co, Ni, Rb, Sr, Tc, Ru, Pd, In, Sn, Cs, Ba, Eu, Re, Os, Tl and Pb, though seldom with some of them. Smaller ones, of up to about 7 meV per atom, also turned up with some of the other elements, most often Mo and W."}, "values": {"volume_Å3_per_atom": 25.0, "density_g_per_cm3": 4.29, "formation_energy_eV_per_atom": -1.62, "band_gap_eV": 1.42, "least_direct_gap_eV": 1.44, "magnetic_order": "none"}, "structure": {"cell": {"a": 11.956, "b": 6.769, "c": 8.256, "beta": 131.55}, "sites": [["Ta", "4g", 0, 0.2184, 0], ["Cl", "4i", 0.213, 0, 0.1798], ["Cl", "4i", 0.3155, 0, 0.844], ["Cl", "8j", 0.0275, 0.2445, 0.3031]], "relaxed_in": "r²SCAN+D4", "starting_structure": "a measured one from the Crystallography Open Database", "before_relaxation": {"space_group": "C2/m", "cell": {"a": 11.898, "b": 6.775, "c": 8.145, "beta": 131.53}, "sites": [["Ta", "4g", 0, 0.2203, 0], ["Cl", "4i", 0.2129, 0, 0.1855], ["Cl", "4i", 0.3129, 0, 0.8363], ["Cl", "8j", 0.023, 0.2438, 0.3017]]}}, "measured": ["Measured at an unlisted temperature: a = 11.898 Å, b = 6.775 Å, c = 8.145 Å and β = 131.53° (Zeitschrift für Kristallographie 211, 818, 1996; COD 8103875). The relaxed volume is 1.7% larger. In the measured cell, the relaxed fractional coordinates put every atom within 0.05 Å of its measured place."], "notes_on_the_results": {"notes": ["Relaxed TaCl₄: space group C2/m, 10 atoms in the primitive cell, 25.00 Å³ per atom, 4.29 g/cm³", "Neighbours: Ta has 6 Cl (2 at 2.30, 2 at 2.42 and 2 at 2.53 Å) and 1 Ta at 2.96 Å [TaCl₆ octahedron, angles 82 to 105°]. Cl1 has 2 Ta at 2.42 Å (75° apart). Cl2 has 2 Ta at 2.53 Å (98° apart). Cl3 has 1 Ta at 2.30 Å.", "The strongest bonds, judged by their lengths, form chains, and the shortest contact between those is Cl–Cl at 3.62 Å.", "Formation energy: −1.620 eV per atom, from bcc Ta (space group Im-3m) and Cl₂ molecules.", "Magnetism: no moments survive from a start with parallel spins.", "Band gap (r²SCAN+D4): 1.42 eV, indirect, from a point near k = (0.5, 0.17, −0.67) to Γ. The least direct gap is 1.44 eV, at Γ. Here k is in the reciprocal axes of the conventional cell."]}, "run_times": {"this_calculation": ["r²SCAN+D4 single point (10 atoms, 45 k-points, spin-polarised): 8 s on 4 vCPUs (AMD EPYC).", "r²SCAN+D4 relaxation (10 atoms, 45 k-points, 9 steps): 17 s on 4 vCPUs (Intel Xeon).", "r²SCAN+D4 relaxation (10 atoms, 180 k-points, 2 steps): 14 s on 16 vCPUs (Intel Xeon).", "r²SCAN+D4 single point with band energies, 2 runs (10 atoms, 45 k-points): 6 s (bands at 20 k-points) and 10 s (bands at 69 k-points) on 4 vCPUs (Intel Xeon).", "Together these used 6.5 vCPU-minutes."]}}